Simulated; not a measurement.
{"material": "amorphous SiO₂/largely crystalline HfO₂ with an oxide layer of 75% Po and 25% Ta", "family": "dipole layers between amorphous silica and largely crystalline hafnia", "design": {"dopant": "Po", "codopant": "Ta", "share": 25}, "added_cations_1e14_per_cm2": {"Po": 5.44, "Ta": 1.81}, "method": "Learned potentials made this structure. NEP89 quenched the two films, and PET-MAD relaxed them, and then, with every mass set to 25 u, melted the middle of the stack at 5000 K, held it at 3200 K for 4.5 ps, cooled it to 1400 K in 9 ps and then to 100 K, and relaxed it. r²SCAN at 500 eV (PAW, Γ point, dipole correction) then relaxed it for up to 12 steps, towards 0.12 eV/Å. Atoms tagged 0 stayed where the potentials put them, and those tagged 2 moved as one body. The undoped stacks' and crystalline oxides' values were calculated beforehand in the DFT code, with the same PAW files. A threshold shift is the vacuum step of a blank, which is the same stack with a layer of HfO₂, less this stack's.", "check_against_measurements": "This method missed its check: for six elements, differences between mean shifts were 0.32 V off, where 0.25 was allowed and predicting no change gives 0.44. That supports a large change's direction, and not its size. The other quantities are unchecked. No measured shift was compared for Po.", "limits": "There is no silicon channel, gate metal or fixed charge, and the layer was put at the interface by hand. The potentials have no explicit long-range electrostatics. PET-MAD's energies favour large dipoles more than r²SCAN's do, so it probably exaggerates differences between layers. The slab's free faces can set its gap. The melt's height is fixed by an assumed volume for each oxide, which the added thickness mostly repeats.", "note": "This is one small glass. Its step scatters from glass to glass by 0.6 to 1.2 V, depending on the layer, so only the mean of many is a prediction. A state's shares are as the DFT code divides it among the atoms, and another division would give other shares.", "zero_of_the_shifts": "The blank only adds HfO₂ to HfO₂, which should shift nothing, yet its vacuum step lies 0.26 ± 0.05 V from that of the stack with no layer, for an unknown cause. So the zero of these shifts is unsure by about that much, and those from the blank were mostly more negative than the measured ones.", "threshold_shift_of_all_cells_V": {"mean": -0.857, "standard_error": 0.063, "cells": 126, "mean_from_the_stack_with_no_layer": -0.587}, "r2SCAN": {"vacuum_step_hafnia_less_silica_eV": -1.126, "slab_gap_eV": 3.111, "highest_filled_state_shares": {"O": 0.95, "Si": 0.0, "Hf": 0.04, "Ta": 0.0, "Po": 0.0}, "lowest_empty_state_shares": {"O": 0.48, "Si": 0.01, "Hf": 0.03, "Ta": 0.01, "Po": 0.47}, "threshold_shift_V": -0.564, "largest_force_left_eV_per_angstrom": 0.093, "dopants": {"Po": {"effective_coordination_number": 4.18, "oxygen_bond_angstrom": 2.115, "share_of_its_oxygens_on_Si": 0.48, "share_of_its_oxygens_on_Hf": 0.39}, "Ta": {"effective_coordination_number": 5.03, "oxygen_bond_angstrom": 1.945, "share_of_its_oxygens_on_Si": 0.45, "share_of_its_oxygens_on_Hf": 0.36}}, "Si_O_Si_bridges": 39, "oxygens_on_one_Si": 18, "O_O_bonds": 0}, "structure_from_the_learned_potentials": {"cell_angstrom": [10.5, 10.5, 29.0], "elements": "O O O O O O O O O Si O O Si Si O Si Si Si O O O O O O O Si O O O O O Si O O O O O O O O O O Si Si Si O Si O O O Si O O O Si Si O O Si Si Si O Si O Si Si O O Si O Si Si O Hf O O O O O O O Hf Hf O O O Hf Hf O Hf O O O Hf Hf O Hf O O O Hf O O O O O O Hf O O O O Hf O O Hf O Hf Hf O O O O Hf O Hf O O O O O Hf O Hf Hf O Hf Hf O Hf O Hf O O O O O Ta O O O O Ta O O O O O O O Po O O Po Po Po Po Po O", "tags": "1001000100101011101011011101100011011110001100100000001011101111101100002221211212211121211222111111121212112122211111221221121112222212212221221111111111111111111111111", "positions_angstrom": [[0.486, 2.659, 9.274], [7.977, 2.748, 6.629], [0.426, 9.484, 7.211], [2.6, 7.213, 12.007], [2.584, 2.646, 5.501], [4.185, 0.449, 5.963], [9.515, 9.741, 5.025], [1.868, 5.73, 9.749], [2.039, 4.202, 7.528], [7.746, 1.691, 7.824], [1.231, 0.275, 9.894], [6.371, 1.012, 7.368], [1.741, 1.636, 9.155], [0.568, 9.525, 5.585], [5.19, 1.953, 16.442], [5.451, 5.615, 9.27], [0.191, 4.761, 13.966], [9.56, 9.828, 7.999], [5.174, 9.333, 10.64], [1.297, 8.131, 5.088], [8.722, 5.857, 10.035], [5.026, 1.956, 11.82], [8.597, 4.931, 5.388], [0.379, 7.313, 10.769], [7.658, 2.297, 9.329], [1.651, 1.901, 13.974], [0.085, 3.268, 6.0], [8.68, 7.342, 12.335], [5.74, 7.212, 9.265], [8.351, 9.051, 7.244], [9.152, 0.88, 7.829], [5.559, 10.349, 6.621], [2.391, 1.574, 12.554], [9.482, 4.363, 15.007], [2.138, 6.81, 7.263], [0.145, 9.642, 11.987], [9.544, 9.479, 9.567], [5.487, 5.115, 10.802], [1.157, 3.444, 13.896], [9.245, 4.48, 7.971], [2.243, 1.184, 7.654], [7.773, 6.522, 7.339], [9.614, 6.468, 11.404], [9.102, 3.433, 16.323], [9.147, 3.828, 6.463], [1.614, 5.299, 5.205], [6.293, 2.219, 15.274], [8.038, 7.598, 5.002], [1.598, 0.23, 5.252], [6.657, 4.666, 8.598], [1.607, 3.85, 6.009], [4.051, 5.562, 8.521], [10.165, 6.702, 6.368], [6.602, 9.758, 5.481], [3.412, 2.371, 11.605], [1.216, 6.734, 5.928], [0.365, 0.931, 13.998], [10.177, 5.178, 12.404], [4.769, 8.547, 9.289], [2.69, 1.112, 6.084], [2.008, 7.181, 10.508], [9.08, 4.278, 17.745], [10.35, 10.401, 10.64], [3.141, 8.052, 9.576], [0.092, 9.902, 13.567], [8.066, 5.465, 8.519], [3.004, 2.194, 10.044], [10.196, 2.286, 16.655], [8.619, 6.443, 5.966], [5.19, 9.317, 7.852], [2.451, 5.576, 8.276], [8.099, 9.102, 5.632], [5.515, 3.939, 22.181], [4.045, 7.439, 23.568], [2.75, 2.192, 23.943], [9.338, 2.319, 19.782], [5.192, 9.189, 23.994], [1.843, 0.644, 18.132], [2.298, 9.369, 16.559], [8.045, 3.94, 21.991], [7.397, 3.376, 11.922], [6.632, 5.689, 22.472], [1.381, 2.192, 22.468], [9.964, 7.834, 19.162], [1.6, 5.732, 20.281], [4.309, 9.845, 13.11], [1.382, 9.191, 22.466], [0.709, 9.171, 18.149], [10.443, 2.189, 23.995], [3.055, 0.409, 19.936], [7.085, 7.237, 18.275], [2.751, 9.194, 23.941], [2.749, 5.695, 23.942], [4.045, 0.439, 23.571], [8.131, 3.944, 19.756], [6.841, 0.439, 18.293], [2.965, 3.939, 19.822], [6.536, 8.627, 13.496], [1.414, 3.846, 18.474], [9.822, 0.071, 18.726], [1.63, 7.702, 15.475], [2.795, 7.441, 21.984], [4.156, 2.22, 20.083], [5.19, 5.688, 23.994], [4.837, 9.695, 16.097], [8.0, 5.692, 23.947], [4.122, 5.738, 20.0], [5.5, 2.258, 18.557], [0.265, 3.941, 22.182], [9.382, 5.529, 20.05], [0.266, 7.441, 22.181], [10.444, 9.191, 23.994], [9.296, 7.44, 23.574], [6.86, 2.168, 20.292], [6.53, 0.957, 14.305], [5.548, 5.729, 18.519], [7.355, 8.812, 16.182], [3.251, 7.625, 19.828], [4.044, 3.938, 23.572], [8.045, 0.44, 21.989], [1.659, 9.242, 20.126], [8.002, 2.192, 23.948], [8.047, 7.439, 21.989], [0.393, 2.036, 18.52], [4.216, 3.952, 18.21], [6.633, 2.191, 22.474], [5.626, 5.74, 16.396], [7.359, 9.174, 20.281], [1.983, 7.374, 18.178], [2.795, 0.441, 21.985], [5.517, 0.441, 22.181], [9.298, 0.439, 23.572], [0.266, 0.44, 22.177], [1.38, 5.692, 22.468], [6.089, 9.06, 17.616], [5.192, 2.19, 23.998], [6.633, 9.19, 22.471], [8.144, 0.521, 19.8], [5.519, 7.44, 22.18], [9.295, 3.94, 23.575], [8.001, 9.193, 23.946], [8.175, 7.328, 19.903], [2.793, 3.941, 21.987], [10.442, 5.691, 23.996], [4.207, 9.303, 20.295], [1.246, 8.916, 14.071], [0.018, 8.109, 16.53], [5.684, 3.941, 12.282], [5.631, 3.379, 14.296], [6.665, 3.928, 18.421], [3.653, 3.867, 12.155], [9.113, 9.598, 14.158], [3.481, 0.337, 16.518], [6.846, 5.678, 20.325], [3.677, 7.192, 14.635], [4.655, 7.65, 18.286], [1.621, 2.106, 20.349], [7.652, 2.769, 15.954], [2.655, 1.542, 15.212], [5.472, 5.613, 13.417], [4.328, 5.132, 15.084], [4.296, 0.47, 18.254], [1.018, 5.955, 14.676], [9.207, 3.025, 10.466], [4.485, 7.767, 12.707], [0.373, 5.848, 18.587], [6.112, 0.073, 12.48], [8.128, 7.887, 14.514], [9.412, 1.146, 11.165]]}, "structure_after_r2SCAN": {"cell_angstrom": [10.5, 10.5, 29.0], "elements": "O O O O O O O O O Si O O Si Si O Si Si Si O O O O O O O Si O O O O O Si O O O O O O O O O O Si Si Si O Si O O O Si O O O Si Si O O Si Si Si O Si O Si Si O O Si O Si Si O Hf O O O O O O O Hf Hf O O O Hf Hf O Hf O O O Hf Hf O Hf O O O Hf O O O O O O Hf O O O O Hf O O Hf O Hf Hf O O O O Hf O Hf O O O O O Hf O Hf Hf O Hf Hf O Hf O Hf O O O O O Ta O O O O Ta O O O O O O O Po O O Po Po Po Po Po O", "tags": "1001000100101011101011011101100011011110001100100000001011101111101100002221211212211121211222111111121212112122211111221221121112222212212221221111111111111111111111111", "positions_angstrom": [[0.461, 2.687, 9.25], [7.977, 2.748, 6.629], [0.426, 9.484, 7.211], [2.624, 7.094, 11.961], [2.584, 2.646, 5.501], [4.185, 0.449, 5.963], [9.515, 9.741, 5.025], [1.867, 5.702, 9.743], [2.039, 4.202, 7.528], [7.746, 1.691, 7.824], [1.214, 0.311, 9.838], [6.371, 1.012, 7.368], [1.719, 1.676, 9.116], [0.568, 9.525, 5.585], [5.136, 1.925, 16.175], [5.456, 5.626, 9.24], [0.188, 4.707, 13.763], [9.56, 9.828, 7.999], [5.188, 9.342, 10.575], [1.297, 8.131, 5.088], [8.715, 5.883, 10.002], [5.057, 1.939, 11.658], [8.597, 4.931, 5.388], [0.391, 7.35, 10.661], [7.662, 2.3, 9.318], [1.661, 1.85, 13.78], [0.085, 3.268, 6.0], [8.759, 7.308, 12.345], [5.749, 7.216, 9.231], [8.351, 9.051, 7.244], [9.152, 0.88, 7.829], [5.559, 10.349, 6.621], [2.396, 1.506, 12.367], [9.375, 4.366, 14.686], [2.138, 6.81, 7.263], [0.204, 9.616, 11.892], [9.512, 9.497, 9.565], [5.464, 5.146, 10.768], [1.067, 3.346, 13.635], [9.245, 4.48, 7.971], [2.243, 1.184, 7.654], [7.773, 6.522, 7.339], [9.645, 6.499, 11.326], [9.061, 3.435, 16.01], [9.147, 3.828, 6.463], [1.614, 5.299, 5.205], [6.289, 2.156, 15.057], [8.038, 7.598, 5.002], [1.598, 0.23, 5.252], [6.657, 4.666, 8.598], [1.607, 3.85, 6.009], [4.051, 5.562, 8.521], [10.165, 6.702, 6.368], [6.602, 9.758, 5.481], [3.439, 2.351, 11.486], [1.216, 6.734, 5.928], [0.479, 0.783, 13.946], [10.246, 5.163, 12.214], [4.763, 8.536, 9.258], [2.69, 1.112, 6.084], [2.016, 7.163, 10.478], [9.037, 4.297, 17.413], [10.353, 10.426, 10.602], [3.143, 8.047, 9.563], [0.139, 9.784, 13.475], [8.066, 5.465, 8.519], [3.016, 2.248, 9.93], [10.206, 2.334, 16.284], [8.619, 6.443, 5.966], [5.19, 9.317, 7.852], [2.451, 5.576, 8.276], [8.099, 9.102, 5.632], [5.39, 3.999, 21.787], [3.92, 7.5, 23.174], [2.625, 2.253, 23.549], [9.267, 2.38, 19.424], [5.067, 9.249, 23.6], [1.841, 0.753, 17.779], [2.135, 9.438, 16.237], [7.92, 4.001, 21.597], [7.426, 3.381, 11.844], [6.507, 5.749, 22.077], [1.256, 2.253, 22.074], [9.883, 7.901, 18.802], [1.506, 5.826, 19.88], [4.275, 9.832, 13.019], [1.257, 9.251, 22.072], [0.573, 9.239, 17.794], [10.318, 2.249, 23.601], [2.99, 0.448, 19.575], [7.025, 7.261, 17.893], [2.626, 9.254, 23.546], [2.624, 5.756, 23.548], [3.92, 0.5, 23.177], [8.057, 3.999, 19.41], [6.808, 0.594, 17.931], [2.869, 4.012, 19.428], [6.553, 8.565, 13.34], [1.31, 3.944, 18.084], [9.762, 0.165, 18.341], [1.615, 7.561, 15.395], [2.67, 7.501, 21.589], [4.05, 2.282, 19.68], [5.065, 5.749, 23.599], [4.745, 9.638, 15.83], [7.875, 5.752, 23.553], [4.025, 5.77, 19.659], [5.445, 2.307, 18.222], [0.14, 4.002, 21.787], [9.293, 5.594, 19.681], [0.141, 7.502, 21.786], [10.319, 9.251, 23.6], [9.171, 7.501, 23.179], [6.778, 2.226, 19.934], [6.553, 0.924, 14.089], [5.481, 5.785, 18.198], [7.334, 9.025, 16.003], [3.129, 7.642, 19.45], [3.919, 3.999, 23.177], [7.92, 0.501, 21.595], [1.556, 9.273, 19.674], [7.876, 2.253, 23.554], [7.922, 7.5, 21.595], [0.342, 2.102, 18.173], [4.119, 4.039, 17.798], [6.508, 2.252, 22.079], [5.657, 5.738, 16.105], [7.216, 9.238, 19.797], [1.914, 7.347, 17.692], [2.67, 0.502, 21.591], [5.392, 0.501, 21.787], [9.173, 0.5, 23.178], [0.142, 0.501, 21.783], [1.255, 5.753, 22.073], [6.009, 9.149, 17.408], [5.067, 2.25, 23.604], [6.508, 9.251, 22.077], [8.075, 0.604, 19.434], [5.394, 7.5, 21.786], [9.17, 4.0, 23.181], [7.876, 9.254, 23.552], [8.097, 7.386, 19.525], [2.668, 4.002, 21.593], [10.317, 5.752, 23.602], [4.071, 9.31, 19.98], [1.214, 8.684, 13.899], [-0.141, 8.038, 16.218], [5.686, 3.902, 12.175], [5.621, 3.362, 14.144], [6.59, 3.972, 18.081], [3.647, 3.825, 12.104], [9.121, 9.603, 14.015], [3.421, 0.324, 16.25], [6.759, 5.747, 19.946], [3.629, 7.096, 14.587], [4.582, 7.683, 17.981], [1.523, 2.179, 19.961], [7.627, 2.721, 15.742], [2.728, 1.645, 14.987], [5.399, 5.591, 13.302], [4.305, 5.016, 14.942], [4.307, 0.39, 17.97], [1.054, 5.789, 14.596], [9.201, 3.024, 10.44], [4.438, 7.717, 12.733], [0.25, 5.886, 18.195], [6.08, -0.044, 12.33], [8.142, 7.945, 14.492], [9.433, 1.17, 11.16]]}, "run_times": ["melt and quench of 2 cells with the learned potential PET-MAD, 64 runs (169 atoms): 2,143 to 4,948 s each on 4 vCPUs (AMD EPYC, Intel Xeon).", "r²SCAN relaxation, 128 runs (169 atoms): 543 to 2,041 s each on 16 vCPUs (AMD EPYC, Intel Xeon).", "HSE06 single point, 4 runs (169 atoms): 779 to 1,603 s each on 16 vCPUs (AMD EPYC)."]}